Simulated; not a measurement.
{"formula": "SrTaF7", "space_group": "P2_1/m", "property": "point defect", "of": {"defect": "interstitial H"}, "method": {"name": "DD-RSH-CAM supercell at one k-point, with the atoms held where r²SCAN left them after a search in PBEsol, and corrected for its size", "program": "VASP 6.6.1, with our DFT code for the band gap and the permittivities, and pydefect 0.10.1 for the correction", "known_error": "Hydrogen's levels were 0.13 eV from measured ones on average in eight semiconductors, though in wide gaps it came out deep where a shallow state is also seen."}, "notes": ["Charges from +1 to −3 were calculated, in a supercell of 72 atoms whose images lie 9.9 Å apart. There, at one mean-value k-point, away from Γ, VASP relaxed 16 defect structures with PBEsol, and then, with r²SCAN, the best at each charge that the defect held. A relaxation stops, often at its first step in the second functional, once it is predicted to gain under 4 meV more in the first or 8 meV in the second, and that gain is counted. One that runs out of steps may have up to 50 meV left. The size correction (after Kumagai and Oba) uses a static permittivity of 7.7 to 8.6 by axis.", "Only its likeliest places were calculated, so a lower one may have been missed. Only the nearest neighbours are listed, so longer bonds may be left out.", "The remaining notes are on the crystal's structure and ground state.", "The gap of a halide in r²SCAN is typically 25 to 35% too narrow, by our tests."], "caution": "Some of these results are doubtful; see the notes after them.", "structure": {"cell": {"a": 4.875, "b": 7.218, "c": 6.718, "beta": 94.29}, "sites": [["Sr", "2e", 0.031, 0.25, 0.3169], ["Ta", "2e", 0.4644, 0.25, 0.7817], ["F", "2e", 0.1671, 0.25, 0.9542], ["F", "2e", 0.5837, 0.25, 0.5053], ["F", "2e", 0.649, 0.25, 0.0514], ["F", "4f", 0.1923, 0.0758, 0.6412], ["F", "4f", 0.3239, 0.5264, 0.2155]], "relaxed_in": "r²SCAN", "starting_structure": "a calculated one from the Materials Project"}, "values": {"host_band_gap_eV": 11.72, "stable_charges": [1, -1], "transition_levels": [{"charges": "+1/-1", "above_valence_band_eV": 8.67, "below_conduction_band_eV": 3.04}]}, "ground_state": {"method": "r²SCAN", "program": "our DFT code", "energy_above_hull_meV_per_atom": 0, "magnetic_order": "none"}, "notes_on_the_results": {"notes": ["VASP then ran DD-RSH-CAM on three of the defect's structures and on the perfect cell, with the atoms held. Those are the states that were stable in r²SCAN or might become so, and the hybrid hasn't tested any other charge. The valence-band top is the perfect cell's highest level, moved by r²SCAN's step from its k-point to the true top, and the gap of 11.7 eV is DD-RSH-CAM's by our DFT code. These values leave out spin–orbit coupling, which narrows the ground state's gap by 0.04 eV. DD-RSH-CAM's share of exact exchange falls from 100% at short range to 42% at long range, which is the inverse of the crystal's electronic permittivity, and is half way between at 0.3 Å. Where a band edge is made of d levels whose shell isn't full, DD-RSH-CAM's gap can be far too wide: by 1 to 3 eV in the monoxides from MnO to NiO (Liu et al., 2020, J. Phys.: Condens. Matter 32, 015502). In our tests it is 0.7 eV too wide in TiO₂, whose shell is empty, and in LiCoO₂, whose cobalt has no moment, it is 6.5 eV where HSE06 gives 4.2.", "As the Fermi level rises through the gap, the defect's charge goes from +1 to −1. (+1/−1) lies 8.67 eV above the valence-band top and 3.04 eV below the conduction-band bottom. It takes more than one electron at once (negative U), and there the charge 0 lies 1.02 eV higher.", "Counting from the valence-band top, the study from r²SCAN's energies, in HSE06's gap of 7.8 eV, has (+1/−1) at 5.90 eV. That puts (+1/−1) 1.95 eV below HSE06's conduction-band bottom.", "At a charge of +1, it has 2 F at 1.13 to 1.19 Å. At a charge of −1, it has 1 Ta at 1.70 Å.", "At a charge of +1, DD-RSH-CAM leaves a force of 1.3 eV/Å, net of any in the perfect cell, on an atom, so that state might gain up to some tenths of an eV by relaxing."]}, "run_times": {"this_property": ["Our DFT code, r²SCAN DFPT permittivity and Born charges with their ground state (18 atoms, 40 k-points, further k-points of its own for the field's response): 9 s on 16 vCPUs (AMD EPYC).", "Our DFT code, RPA@r²SCAN dielectric matrix at one q-point with its ground state (18 atoms, 2 k-points, 983 empty bands, 150 eV screening cutoff): 18 s on 16 vCPUs (AMD EPYC).", "Our DFT code, DD-RSH-CAM single point (18 atoms, 24 k-points): 42 s on 16 vCPUs (AMD EPYC).", "Our DFT code, DD-RSH-CAM's screened stand-in single point with band energies (18 atoms, 24 k-points, bands at 2 k-points): 60 s on 16 vCPUs (AMD EPYC).", "Our DFT code, r²SCAN single point (18 atoms, 40 k-points): 8 s on 4 vCPUs (AMD EPYC).", "Our DFT code, HSE06 single point with band energies (18 atoms, 24 k-points, bands at 2 k-points): 48 s on 16 vCPUs (AMD EPYC).", "Our DFT code, r²SCAN single point with band energies (18 atoms, 72 k-points, bands at 4 k-points): 11 s on 4 vCPUs (AMD EPYC).", "Our DFT code, r²SCAN DFPT Γ-point phonons, permittivity and Born charges with their ground state (18 atoms, 40 k-points, further k-points of its own for the field's response): 30 s on 16 vCPUs (AMD EPYC).", "pydefect, finite-size charge corrections, 18 runs: 2 to 3 s each on 4 vCPUs, summing to 45 s.", "Its runs, timed or not, include those on the perfect crystal, and the semilocal search for the defect's structures."]}}